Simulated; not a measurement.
{"material": "amorphous SiO₂/largely crystalline HfO₂ with an oxide layer of 50% Ga and 50% Sc", "family": "dipole layers between amorphous silica and largely crystalline hafnia", "design": {"dopant": "Ga", "codopant": "Sc", "share": 50}, "added_cations_1e14_per_cm2": {"Ga": 3.63, "Sc": 3.63}, "method": "Learned potentials made this structure. NEP89 quenched the two films, and PET-MAD relaxed them, and then, with every mass set to 25 u, melted the middle of the stack at 5000 K, held it at 3200 K for 4.5 ps, cooled it to 1400 K in 9 ps and then to 100 K, and relaxed it. r²SCAN at 500 eV (PAW, Γ point, dipole correction) then relaxed it for up to 12 steps, towards 0.12 eV/Å. Atoms tagged 0 stayed where the potentials put them, and those tagged 2 moved as one body. The undoped stacks' and crystalline oxides' values were calculated beforehand in the DFT code, with the same PAW files. A threshold shift is the vacuum step of a blank, which is the same stack with a layer of HfO₂, less this stack's.", "check_against_measurements": "This method missed its check: for six elements, differences between mean shifts were 0.32 V off, where 0.25 was allowed and predicting no change gives 0.44. That supports a large change's direction, and not its size. The other quantities are unchecked. No measured shift was compared for Ga. Measured with Sc alone, in other stacks: −0.05 V for a whole film of its oxide, with fixed charge taken out (Adachi et al., ECS Transactions 11(4), 157, 2007).", "limits": "There is no silicon channel, gate metal or fixed charge, and the layer was put at the interface by hand. The potentials have no explicit long-range electrostatics. PET-MAD's energies favour large dipoles more than r²SCAN's do, so it probably exaggerates differences between layers. The slab's free faces can set its gap. The melt's height is fixed by an assumed volume for each oxide, which the added thickness mostly repeats.", "note": "This is one small glass. Its step scatters from glass to glass by 0.6 to 1.2 V, depending on the layer, so only the mean of many is a prediction. A state's shares are as the DFT code divides it among the atoms, and another division would give other shares.", "zero_of_the_shifts": "The blank only adds HfO₂ to HfO₂, which should shift nothing, yet its vacuum step lies 0.26 ± 0.05 V from that of the stack with no layer, for an unknown cause. So the zero of these shifts is unsure by about that much, and those from the blank were mostly more negative than the measured ones. This layer's mean shift is negative from the blank and positive from the stack with no layer, so the calculation doesn't show which way it moves a threshold.", "threshold_shift_of_all_cells_V": {"mean": -0.052, "standard_error": 0.061, "cells": 126, "mean_from_the_stack_with_no_layer": 0.207}, "r2SCAN": {"vacuum_step_hafnia_less_silica_eV": -0.959, "slab_gap_eV": 4.038, "highest_filled_state_shares": {"O": 0.94, "Si": 0.0, "Hf": 0.05, "Ga": 0.01, "Sc": 0.0}, "lowest_empty_state_shares": {"O": 0.45, "Si": 0.01, "Hf": 0.35, "Ga": 0.12, "Sc": 0.07}, "threshold_shift_V": -0.744, "largest_force_left_eV_per_angstrom": 0.576, "dopants": {"Ga": {"effective_coordination_number": 4.07, "oxygen_bond_angstrom": 1.876, "share_of_its_oxygens_on_Si": 0.38, "share_of_its_oxygens_on_Hf": 0.88}, "Sc": {"effective_coordination_number": 5.82, "oxygen_bond_angstrom": 2.129, "share_of_its_oxygens_on_Si": 0.14, "share_of_its_oxygens_on_Hf": 0.9}}, "Si_O_Si_bridges": 43, "oxygens_on_one_Si": 10, "O_O_bonds": 0}, "structure_from_the_learned_potentials": {"cell_angstrom": [10.5, 10.5, 28.0], "elements": "O O O O O Si Si Si Si O Si Si O O O O O O O O Si Si O O Si Si O O O O Si O O Si Si O O Si O O Si Si Si Si O Si O O O O O O Si Si O O O Si O O O O O Si O O O O O Si O O Hf O Hf Hf Hf Hf O O O O O O O O O O O Hf O O O O O O O O O O O O O O Hf Hf Hf O O O O O Hf Hf Hf O O O O O Hf Hf Hf Hf Hf Hf O Hf O Hf Hf O O O O O Hf Hf O O Hf O O O O O Ga O O O Ga O O O Ga Ga O Sc O Sc Sc O O Sc", "tags": "01101001111001001110010101100011110000111111101110000111000000000011100122111121112121122122212112121221121221212121121212212222112211112122211211111111111111111111", "positions_angstrom": [[1.5, 6.109, 8.463], [9.069, 1.736, 11.966], [10.088, 9.759, 11.638], [9.453, 1.032, 5.136], [9.901, 7.086, 12.199], [4.208, 8.184, 6.141], [9.647, 2.476, 5.931], [9.051, 5.906, 12.86], [0.252, 8.296, 11.525], [3.914, 9.188, 10.45], [8.308, 4.614, 9.245], [3.072, 6.487, 8.33], [7.533, 4.379, 7.832], [9.449, 4.401, 12.38], [8.498, 3.562, 5.518], [2.8, 2.696, 7.455], [2.276, 1.537, 9.776], [0.817, 2.87, 11.423], [4.052, 7.619, 12.602], [9.347, 2.106, 7.494], [7.524, 4.675, 6.246], [9.729, 3.112, 11.422], [7.769, 8.031, 7.575], [3.343, 3.408, 11.447], [6.704, 9.218, 7.605], [0.091, 6.791, 8.799], [7.509, 6.159, 12.492], [3.265, 4.152, 5.371], [8.193, 6.123, 5.862], [9.105, 8.671, 5.335], [2.268, 2.19, 11.265], [7.991, 0.435, 14.459], [8.982, 0.482, 9.665], [7.133, 9.967, 13.533], [9.963, 10.041, 5.648], [0.976, 9.902, 5.128], [5.645, 8.907, 6.42], [2.952, 1.328, 8.32], [5.333, 0.749, 10.999], [2.668, 1.142, 12.454], [6.429, 5.837, 11.352], [4.255, 7.684, 10.949], [8.894, 0.272, 11.276], [4.406, 3.764, 12.617], [9.421, 5.787, 9.283], [2.338, 2.895, 5.899], [5.494, 10.214, 13.735], [3.497, 6.682, 9.911], [7.061, 4.993, 10.173], [3.351, 7.867, 7.494], [0.69, 3.065, 5.766], [9.98, 10.101, 7.27], [4.397, 5.188, 6.009], [4.956, 10.28, 9.792], [6.006, 9.277, 9.063], [5.286, 4.974, 12.057], [5.934, 4.643, 5.806], [2.359, 10.478, 5.743], [3.961, 5.355, 7.577], [3.424, 9.337, 5.321], [2.252, 0.192, 7.375], [2.692, 1.472, 5.148], [4.458, 0.77, 8.584], [8.807, 7.499, 6.468], [10.143, 7.243, 7.331], [4.354, 6.725, 5.394], [0.356, 7.913, 9.94], [9.084, 3.377, 9.952], [7.593, 10.077, 11.972], [9.003, 0.622, 8.051], [7.481, 0.161, 7.622], [1.588, 8.448, 12.397], [3.856, 4.946, 22.443], [5.006, 3.195, 22.868], [9.84, 1.952, 18.563], [2.184, 4.704, 15.279], [9.381, 4.097, 15.564], [2.106, 8.358, 14.289], [10.255, 3.205, 22.872], [1.293, 9.801, 19.035], [3.93, 6.56, 18.885], [0.731, 1.163, 17.072], [2.563, 3.203, 22.819], [3.698, 5.359, 16.37], [5.326, 4.946, 21.054], [2.51, 2.831, 16.224], [5.962, 6.338, 15.043], [5.325, 8.448, 21.052], [10.252, 10.204, 22.867], [4.496, 10.112, 16.228], [7.81, 10.202, 22.817], [7.852, 8.452, 20.86], [5.326, 1.45, 21.049], [0.6, 4.908, 16.591], [2.561, 10.2, 22.814], [6.378, 10.283, 19.239], [1.38, 7.912, 17.038], [2.605, 1.455, 20.859], [0.492, 3.168, 14.62], [2.603, 8.454, 20.855], [6.52, 3.21, 19.248], [5.003, 10.199, 22.864], [5.0, 6.697, 22.867], [5.246, 2.509, 13.186], [7.655, 8.842, 18.623], [1.191, 10.205, 21.341], [1.445, 1.375, 15.202], [7.854, 4.951, 20.862], [10.251, 6.701, 22.868], [4.059, 8.297, 15.175], [7.809, 6.705, 22.818], [1.131, 2.798, 19.105], [6.444, 3.199, 21.342], [5.51, 1.615, 18.434], [1.194, 3.205, 21.344], [4.029, 8.776, 17.664], [7.098, 6.818, 19.254], [7.855, 1.454, 20.861], [3.942, 3.173, 18.862], [7.813, 3.202, 22.819], [0.056, 6.502, 17.601], [3.853, 8.448, 22.44], [9.104, 8.452, 22.445], [7.564, 4.888, 18.706], [6.44, 6.698, 21.343], [9.107, 4.951, 22.446], [2.559, 6.704, 22.81], [3.859, 1.448, 22.443], [1.118, 6.665, 19.252], [5.458, 4.349, 15.603], [6.442, 10.2, 21.342], [0.075, 8.454, 21.055], [9.074, 10.448, 18.38], [9.174, 3.728, 18.935], [6.232, 0.398, 16.793], [9.232, 8.062, 17.272], [9.107, 1.454, 22.446], [2.509, 8.228, 18.783], [0.077, 1.457, 21.056], [2.604, 4.948, 20.857], [1.189, 6.702, 21.339], [6.599, 8.176, 17.002], [8.687, 5.562, 17.028], [0.075, 4.953, 21.053], [5.624, 2.694, 16.644], [8.953, 2.426, 16.687], [4.545, 0.891, 12.638], [0.865, 9.795, 15.15], [7.422, 3.754, 14.998], [3.747, 0.842, 17.813], [3.845, 4.864, 19.379], [9.151, 5.95, 14.488], [6.06, 5.226, 17.34], [3.216, 0.484, 15.025], [5.346, 7.701, 13.913], [2.507, 2.259, 18.013], [1.658, 6.513, 14.56], [0.185, 9.679, 17.255], [5.832, 7.246, 10.857], [7.773, 7.136, 15.746], [7.308, 1.772, 15.709], [3.786, 4.33, 14.028], [7.14, 8.4, 14.074], [4.888, 6.948, 17.058]]}, "structure_after_r2SCAN": {"cell_angstrom": [10.5, 10.5, 28.0], "elements": "O O O O O Si Si Si Si O Si Si O O O O O O O O Si Si O O Si Si O O O O Si O O Si Si O O Si O O Si Si Si Si O Si O O O O O O Si Si O O O Si O O O O O Si O O O O O Si O O Hf O Hf Hf Hf Hf O O O O O O O O O O O Hf O O O O O O O O O O O O O O Hf Hf Hf O O O O O Hf Hf Hf O O O O O Hf Hf Hf Hf Hf Hf O Hf O Hf Hf O O O O O Hf Hf O O Hf O O O O O Ga O O O Ga O O O Ga Ga O Sc O Sc Sc O O Sc", "tags": "01101001111001001110010101100011110000111111101110000111000000000011100122111121112121122122212112121221121221212121121212212222112211112122211211111111111111111111", "positions_angstrom": [[1.5, 6.109, 8.463], [9.267, 1.791, 11.943], [10.044, 9.771, 11.623], [9.453, 1.032, 5.136], [9.942, 7.092, 12.021], [4.208, 8.184, 6.141], [9.647, 2.476, 5.931], [9.073, 5.976, 12.722], [0.232, 8.349, 11.395], [3.723, 9.131, 10.208], [8.233, 4.762, 9.218], [3.072, 6.487, 8.33], [7.533, 4.379, 7.832], [9.511, 4.45, 12.389], [8.498, 3.562, 5.518], [2.8, 2.696, 7.455], [2.176, 1.414, 9.733], [0.74, 3.179, 10.953], [3.803, 7.708, 12.538], [9.347, 2.106, 7.494], [7.524, 4.675, 6.246], [9.682, 3.226, 11.335], [7.769, 8.031, 7.575], [3.377, 3.39, 10.977], [6.704, 9.218, 7.605], [0.103, 6.797, 8.779], [7.565, 6.174, 12.258], [3.265, 4.152, 5.371], [8.193, 6.123, 5.862], [9.105, 8.671, 5.335], [2.123, 2.355, 11.046], [8.36, 0.189, 14.376], [9.03, 0.565, 9.651], [7.284, 9.967, 13.449], [9.963, 10.041, 5.648], [0.976, 9.902, 5.128], [5.645, 8.907, 6.42], [2.952, 1.328, 8.32], [4.998, 0.567, 11.19], [2.32, 1.565, 12.464], [6.41, 5.998, 11.188], [4.066, 7.734, 10.912], [8.939, 0.357, 11.249], [4.293, 3.859, 12.214], [9.535, 5.707, 9.278], [2.338, 2.895, 5.899], [5.849, 10.655, 13.916], [3.515, 6.595, 9.909], [7.011, 5.566, 9.814], [3.351, 7.867, 7.494], [0.69, 3.065, 5.766], [9.98, 10.101, 7.27], [4.397, 5.188, 6.009], [4.856, 10.25, 9.81], [5.992, 9.311, 9.082], [5.416, 4.863, 11.688], [5.934, 4.643, 5.806], [2.359, 10.478, 5.743], [3.961, 5.355, 7.577], [3.424, 9.337, 5.321], [2.252, 0.192, 7.375], [2.692, 1.472, 5.148], [4.458, 0.77, 8.584], [8.807, 7.499, 6.468], [10.143, 7.243, 7.331], [4.354, 6.725, 5.394], [0.301, 8.019, 9.807], [8.696, 3.481, 10.079], [7.569, 10.283, 11.874], [9.003, 0.622, 8.051], [7.481, 0.161, 7.622], [1.589, 8.45, 12.197], [3.688, 4.957, 21.922], [4.838, 3.206, 22.347], [9.812, 1.903, 18.163], [2.154, 4.62, 14.885], [9.404, 3.987, 15.165], [2.162, 8.339, 14.092], [10.087, 3.215, 22.351], [1.192, 9.89, 18.536], [3.69, 6.465, 18.351], [0.795, 1.201, 16.539], [2.395, 3.213, 22.298], [3.768, 5.168, 15.938], [5.158, 4.957, 20.533], [2.676, 2.69, 15.565], [5.922, 6.154, 14.409], [5.157, 8.458, 20.531], [10.084, 10.214, 22.346], [4.719, 9.978, 15.898], [7.642, 10.213, 22.296], [7.684, 8.462, 20.339], [5.158, 1.46, 20.528], [0.641, 4.708, 16.269], [2.393, 10.21, 22.294], [6.229, 10.251, 18.79], [1.459, 8.158, 16.47], [2.437, 1.465, 20.338], [0.515, 3.124, 14.195], [2.435, 8.464, 20.334], [6.305, 3.325, 18.733], [4.835, 10.209, 22.343], [4.832, 6.707, 22.346], [4.993, 2.694, 13.119], [7.552, 8.899, 18.09], [1.023, 10.215, 20.82], [1.532, 1.342, 14.519], [7.686, 4.961, 20.341], [10.083, 6.711, 22.347], [4.132, 8.161, 14.947], [7.641, 6.716, 22.297], [1.075, 2.818, 18.59], [6.276, 3.209, 20.821], [5.426, 1.649, 17.99], [1.026, 3.216, 20.823], [4.082, 8.75, 17.377], [6.886, 6.811, 18.698], [7.687, 1.464, 20.34], [3.769, 3.092, 18.297], [7.645, 3.213, 22.298], [0.154, 6.578, 16.814], [3.685, 8.458, 21.919], [8.936, 8.462, 21.924], [7.546, 4.863, 18.245], [6.272, 6.709, 20.822], [8.939, 4.961, 21.925], [2.391, 6.714, 22.29], [3.691, 1.459, 21.922], [0.926, 6.754, 18.615], [5.445, 4.224, 15.014], [6.274, 10.21, 20.821], [-0.093, 8.464, 20.534], [9.007, 10.422, 17.913], [8.973, 3.515, 18.672], [6.369, 0.403, 16.545], [9.166, 8.029, 16.744], [8.939, 1.464, 21.926], [2.409, 8.311, 18.29], [-0.091, 1.468, 20.535], [2.436, 4.959, 20.336], [1.021, 6.713, 20.818], [6.448, 8.243, 16.464], [8.814, 5.456, 16.714], [-0.093, 4.963, 20.532], [5.663, 2.676, 16.199], [8.944, 2.407, 16.305], [4.366, 0.92, 12.883], [0.887, 9.886, 14.642], [7.478, 3.627, 14.521], [3.759, 0.793, 17.19], [3.564, 4.766, 18.82], [9.152, 6.024, 14.332], [6.293, 5.332, 16.62], [3.389, 0.178, 14.334], [5.336, 7.635, 13.569], [2.366, 2.121, 17.411], [1.488, 6.526, 14.504], [0.088, 9.76, 16.691], [5.682, 7.434, 11.077], [7.593, 6.829, 15.538], [7.334, 1.662, 15.296], [3.49, 4.628, 13.374], [7.041, 8.386, 13.743], [4.817, 6.86, 16.698]]}, "run_times": ["melt and quench of 2 cells with the learned potential PET-MAD, 64 runs (164 atoms): 2,582 to 6,351 s each on 4 vCPUs (AMD EPYC, Intel Xeon).", "r²SCAN relaxation, 127 runs (164 atoms): 113 to 1,102 s each on 16 vCPUs (AMD EPYC, Intel Xeon).", "HSE06 single point, 4 runs (164 atoms): 692 to 893 s each on 16 vCPUs (AMD EPYC, Intel Xeon)."]}